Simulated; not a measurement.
{"formula": "Ra2YPuO6", "space_group": "Fm-3m", "property": "magnetic ground state among collinear orders", "method": {"name": "r²SCAN+U (U = 1 eV on Pu)", "program": "dft", "known_error": "Our tests don't give its error for the magnetic order of a compound of Np or Pu, and it can choose the wrong order, or give one to a crystal that really has none."}, "notes": ["The moments are spins alone, and a site's is that within a sphere whose radius is about 0.4 of its atom's shortest bond.", "The values with spin–orbit coupling rest on a further run, with no atom moved and the spins started along c. All the others leave it out. A small change in an actinide's spin doesn't show that the coupling matters little.", "Nearly all the compounds of Ra from which the hull is built are copies of like elements' compounds, so a missing competing phase is likelier than usual.", "The moments on plutonium are the spins alone, without the orbital moment, which opposes the spin and is usually as large or larger. The real moments on plutonium, and their order, may be quite different, or they may vanish."], "caution": "Some of these results are doubtful; see the notes after them.", "values": {"magnetic_order": "antiferromagnetic", "kind_of_order_is_decided_in_this_method": true, "net_moment_μB_per_formula_unit": 0.0, "site_moments_μB": {"Pu": [2.77, -2.77], "O": [0.03, -0.03]}, "with_spin_orbit": {"sizes_of_spin_moments_μB": {"Pu": 2.59}}, "without_it_on_the_same_k_points": {"sizes_of_spin_moments_μB": {"Pu": 2.77}}, "list_of_orders": [{"order": "the ground state's order (spins opposed in half of the Pu–Pu pairs at 6.21 Å)", "energy_meV_per_magnetic_atom": -2.3}, {"order": "spins opposed in 2/3 of the Pu–Pu pairs at 6.21 Å", "energy_meV_per_magnetic_atom": -0.5}, {"order": "parallel spins", "energy_meV_per_magnetic_atom": 0}, {"order": "no moments", "energy_meV_per_magnetic_atom": 2401}]}, "structure": {"cell": {"a": 8.776}, "sites": [["Ra", "8c", 0.25, 0.25, 0.25], ["Y", "4a", 0, 0, 0], ["Pu", "4b", 0.5, 0.5, 0.5], ["O", "24e", 0.2561, 0, 0]], "relaxed_in": "r²SCAN+U (U = 1 eV on Pu)", "starting_structure": "a guess, made by putting other elements into another crystal's structure, with its cell estimated from like compounds, by learned potentials and a fit to DFT's volumes"}, "ground_state": {"method": "r²SCAN+U", "program": "dft", "energy_above_hull_meV_per_atom": 0}, "notes_on_the_results": {"notes": ["By their coarse meshes of k-points, the list's energies can be several meV off.", "Spins are opposed in half of the Pu–Pu pairs at 6.21 Å and in all at 8.78 Å. The spins form alternating (111) layers, 5.1 Å apart. With its spins parallel, the net moment is 3.00 μB per formula unit, which counts the spin outside the spheres too.", "This is the lowest state found from four collinear starts. The list's distances and energies, per Pu, are from rougher runs with fewer k-points, on the structure relaxed from parallel spins. With the full k-points, and relaxed only where that promised a gain, this state lies 2.3 meV per Pu below parallel spins. Relaxing this order promised next to no gain, so its structure is the one to which the parallel start relaxed. In the list, the state at +2401 is a metal.", "The electrons with a U may settle in several states, and this is the lowest that a search found in this cell. A run that starts from free atoms' orbitals, with high parallel spins, ends instead in a metal. Before DFT's relaxation, which may have begun from a structure that a learned potential had relaxed, that lies 67 meV per atom above the lowest state that a search of the orbitals finds."]}}